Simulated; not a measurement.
{"formula": "Fe4(C2O4)(PO4)2·2H2O", "space_group": "P2_1/c", "property": "refractive index and optical absorption", "method": {"name": "r²SCAN+U+rVV10 by independent particles, moved to HSE06's gap, without excitons, local fields, phonons or spin–orbit coupling", "program": "dft", "known_error": "We have no test on magnets, and in our tests on 54 other crystals with direct gaps over 1.2 eV, it missed the refractive index measured below the gap by 3% on average."}, "notes": ["In a magnet one shift for all transitions is crude, and those within an ion's own shell, which colour many such crystals, are missing.", "The onsets share the error of HSE06's gap. In our tests on 44 magnetic insulators of 3d metals, HSE06 missed the measured gap, mostly an edge of absorption, by 0.7 eV on average, and was usually too wide.", "Coordinates of k are in the reciprocal axes of the conventional cell.", "The remaining notes are on the crystal's structure and ground state.", "In our tests on oxides, the gap in r²SCAN with a U missed measured ones by 0.5 eV on average, and was about as often too wide as too narrow.", "r²SCAN+U+rVV10 can choose the wrong magnetic order, or give one to a crystal that really has none."], "caution": "The crystal's structure or ground state is in some doubt; see the notes after the results.", "structure": {"cell": {"a": 7.928, "b": 4.797, "c": 15.601, "beta": 116.02}, "sites": [["Fe", "4e", 0.0762, 0.0298, 0.3624], ["Fe", "4e", 0.3931, 0.5231, 0.3047], ["H", "4e", 0.1362, 0.7593, 0.0215], ["H", "4e", 0.2932, 0.5317, 0.0379], ["C", "4e", 0.4341, 0.1246, 0.9924], ["P", "4e", 0.1886, 0.528, 0.6897], ["O", "4e", 0.0398, 0.6463, 0.5959], ["O", "4e", 0.1508, 0.6674, 0.7706], ["O", "4e", 0.1823, 0.2092, 0.693], ["O", "4e", 0.2105, 0.6691, 0.9923], ["O", "4e", 0.3342, 0.1977, 0.9069], ["O", "4e", 0.3864, 0.6351, 0.7101], ["O", "4e", 0.4373, 0.2374, 0.0652]], "relaxed_in": "r²SCAN+U+rVV10 (U = 2.5 eV on Fe)", "starting_structure": "a calculated one from the Materials Project"}, "values": {"refractive_index_at_long_wavelengths": 1.71, "electronic_permittivity": 2.92, "refractive_index_at_589_nm": 1.74, "refractive_index_at_589_nm_by_polarisation": {"at 4° from a": 1.7, "along b": 1.71, "nearly perpendicular to the ab plane": 1.8}, "birefringence_at_long_wavelengths": 0.09, "birefringence_at_589_nm": 0.103, "abbe_number": 30, "onset_of_direct_absorption_at_1_per_μm_eV": 2.91, "onset_above_band_gap_eV": 0.01, "onset_of_direct_absorption_at_10_per_μm_eV": 5.9, "direct_absorption_at_589_nm_per_μm": 0, "efficiency_of_an_ideal_solar_cell_0.5_μm_thick_by_direct_absorption_percent": 3.3}, "ground_state": {"method": "r²SCAN+U+rVV10", "program": "dft", "energy_above_hull_meV_per_atom": 30, "magnetic_order": "antiferromagnetic"}, "notes_on_the_results": {"notes": ["Every transition is moved up by 0.72 eV, which makes the least direct gap 2.90 eV, as in HSE06. That is also its band gap.", "The transition across r²SCAN+U+rVV10's least direct gap, at the zone-boundary point k = (0, 0.5, 0), is weak: its Kane energy 2|p|²/m is 0.01 eV, as a mean over polarisations. Several states lie at each end, and the Kane energy is summed over those at one end. No transition at that point up to 3.0 eV higher has a mean Kane energy of 1 eV.", "Some polarisation reaches 1 per μm at 2.90 eV, and at 3.13 eV all of them do, a spread of 0.23 eV. The first polarisation lies at 37° from c and the last at 21° from a, 80° apart.", "Up to 10 eV, the mean ε₂, smoothed by 0.1 eV, has a peak of 1.3 at 6.5 eV.", "Sunlight (AM1.5G) offers 2.4 mA/cm² above the band gap of 2.90 eV, of which a film 500 nm thick on a mirror, with no reflection at its front, absorbs 1.4. With only the radiative loss of a perfect absorber with that gap, a film's efficiency would be 3.3%.", "The remaining notes are on the crystal's structure and ground state.", "Learned potentials relaxed some other structures of this formula and put them higher, and DFT didn't calculate them, so one may still be lower."]}, "run_times": {"this_property": ["HSE06 single point with band energies (52 atoms, 18 k-points, bands at 7 k-points, spin-polarised): 2.5 min on 32 vCPUs (AMD EPYC).", "r²SCAN+U+rVV10 single point with independent-particle optics (52 atoms, 80 k-points, 338 bands, k·p interpolation between the k-points, spin-polarised): 5.5 min on 16 vCPUs (AMD EPYC).", "r²SCAN+U+rVV10 single point with independent-particle optics (52 atoms, 80 k-points, 1 k-point for the optics, 108 empty bands, spin-polarised): 8.4 min on 16 vCPUs (AMD EPYC).", "Together these used 5.0 vCPU-hours."]}}